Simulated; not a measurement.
{"formula": "Fe2Ni3Rh4", "space_group": "C2/m", "property": "Bader charges", "method": {"name": "r²SCAN, with Bader's analysis of the density", "program": "our DFT code", "known_error": "In our tests on over 100 crystals, our DFT code's and VASP's mean charges of an element differed by 0.01 e in the median, and by about 0.3 e at most, in perchlorates, where our DFT code's match a calculation with all the electrons."}, "notes": ["Sites are numbered by element in the order of the structure's list, and are given only where an element's atoms differ by 0.05 e or more.", "A Bader charge is not an oxidation state: in a salt it's usually smaller, and in an alloy it also counts how the atoms share the space.", "Our own script averages the atoms' charges, and gives any maximum of the density on a bond between two like atoms of a non-metal or metalloid to those atoms.", "Electrons between the atoms, as in an electride, count as an atom's unless the density has a maximum there.", "The remaining notes are on the crystal's structure and ground state.", "r²SCAN puts the magnetic metals Cr, Fe and Co too low in energy beside many of their compounds, so one that has been made can seem unstable, most of all where that element is among its competing phases.", "r²SCAN can give a metal moments that are too large, or that the real one lacks, and can choose the wrong order."], "caution": "The crystal's structure or ground state is in some doubt; see the notes after the results.", "values": {"mean_charges_e": {"Fe": 0.56, "Ni": 0.08, "Rh": -0.34}, "charges_of_unlike_sites_e": {"Ni1": -0.01, "Ni2": 0.13, "Rh1": -0.3, "Rh2": -0.39}, "mean_basin_volumes_Å3": {"Fe": 10.4, "Ni": 11.0, "Rh": 14.9}}, "structure": {"cell": {"a": 11.234, "b": 2.659, "c": 7.804, "beta": 103.02}, "sites": [["Fe", "4i", 0.3412, 0, 0.115], ["Ni", "2a", 0, 0, 0], ["Ni", "4i", 0.3292, 0, 0.4431], ["Rh", "4i", 0.001, 0, 0.6666], ["Rh", "4i", 0.3291, 0, 0.7861]], "relaxed_in": "r²SCAN", "starting_structure": "a calculated one from the Alexandria database"}, "ground_state": {"method": "r²SCAN", "program": "our DFT code", "energy_above_hull_meV_per_atom": 82, "magnetic_order": "ferromagnetic"}, "notes_on_the_results": {"notes": ["The remaining notes are on the crystal's structure and ground state.", "The ground state leaves out spin–orbit coupling, which is strong on Rh, and can change or remove the moments, and with them the order and any gap."]}, "run_times": {"this_property": ["Our DFT code, r²SCAN single point with Bader charges (9 atoms, 960 k-points, spin-polarised): 2.0 min on 16 vCPUs (Intel Xeon)."]}}